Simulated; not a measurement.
{"formula": "AgZn2GaSe4", "space_group": "I-42m", "property": "point defect", "of": {"defect": "N on Se's site"}, "method": {"name": "DD-RSH-CAM supercell at one k-point, with the atoms held where r²SCAN left them after a search in PBEsol, and corrected for its size", "program": "VASP 6.6.1, with our DFT code for the band gap and the permittivities, and pydefect 0.10.1 for the correction", "known_error": "Four deep acceptors' levels were 0.4 to 1.2 eV deeper than measured."}, "notes": ["Charges from +1 to −1 were calculated, in a supercell of 48 atoms whose images lie 10.8 Å apart. There, at one mean-value k-point, away from Γ, VASP relaxed ten defect structures with PBEsol, and then, with r²SCAN, the best at each charge that the defect held. A relaxation stops, often at its first step in the second functional, once it is predicted to gain under 4 meV more in the first or 8 meV in the second, and that gain is counted. One that runs out of steps may have up to 50 meV left. The size correction (after Kumagai and Oba) uses a static permittivity of 10.0 to 10.1 by axis.", "Only the nearest neighbours are listed, so longer bonds may be left out.", "The remaining notes are on the crystal's structure and ground state.", "r²SCAN puts Cu's and Ag's filled d levels too high, so such a compound's gap is typically 0.6 to 1.1 eV too narrow, and can close."], "caution": "Some of these results are doubtful; see the notes after them.", "values": {"host_band_gap_eV": 2.38, "stable_charges": [1, 0, -1], "further_charges_may_be_stable": true, "transition_levels": [{"charges": "+1/0", "above_valence_band_eV": 0.29, "below_conduction_band_eV": 2.09}, {"charges": "0/-1", "above_valence_band_eV": 0.41, "below_conduction_band_eV": 1.97}]}, "structure": {"cell": {"a": 5.823, "c": 11.212}, "sites": [["Ag", "2a", 0, 0, 0], ["Zn", "4d", 0, 0.5, 0.25], ["Ga", "2b", 0, 0, 0.5], ["Se", "8i", 0.2346, 0.2346, 0.3707]], "relaxed_in": "r²SCAN", "starting_structure": "a calculated one from the Materials Project"}, "ground_state": {"method": "r²SCAN", "program": "our DFT code", "energy_above_hull_meV_per_atom": 9, "magnetic_order": "none"}, "notes_on_the_results": {"notes": ["VASP then ran DD-RSH-CAM on three of the defect's structures and on the perfect cell, with the atoms held. Those are the states that were stable in r²SCAN or might become so, and the hybrid hasn't tested any other charge. The valence-band top is the perfect cell's highest level, moved by r²SCAN's step from its k-point to the true top, and the gap of 2.4 eV is DD-RSH-CAM's by our DFT code. DD-RSH-CAM's share of exact exchange falls from 100% at short range to 14% at long range, which is the inverse of the crystal's electronic permittivity, and is half way between at 0.4 Å.", "As the Fermi level rises through the gap, the defect's charge goes from +1 to 0, then −1. (+1/0) lies 0.29 eV above the valence-band top and 2.09 eV below the conduction-band bottom. (0/−1) lies 0.41 eV above the valence-band top and 1.97 eV below the conduction-band bottom.", "Counting from the valence-band top, the study from r²SCAN's energies, in HSE06's gap of 1.8 eV, has (0/−1) at 0.25 eV. That puts (0/−1) 1.58 eV below HSE06's conduction-band bottom. That study's energy at a charge of 0 isn't plain r²SCAN's, whose self-interaction tends to spread a carrier. The trapped hole's energy is taken from its orbital, as calculated in the same structure without that carrier.", "At a charge of −1, it has 1 Ga at 1.90 Å, 2 Zn at 1.96 Å and 1 Ag at 2.26 Å, where Se had 1 Ga at 2.42 Å, 2 Zn at 2.47 Å and 1 Ag at 2.62 Å. At a charge of 0, with one unpaired electron and 53% of the atoms' spin on one N, it has 1 Ga at 1.93 Å, 2 Zn at 2.01 Å and 1 Ag at 2.21 Å, where Se had 1 Ga at 2.42 Å, 2 Zn at 2.47 Å and 1 Ag at 2.62 Å. At a charge of +1, it has 1 Ga at 1.99 Å, 1 Se at 2.02 Å and 2 Zn at 2.08 Å, where Se had 1 Ga at 2.42 Å, 2 Zn at 2.47 Å and 1 Ag at 2.62 Å (of which 1 Ag is now 4.12 Å away), and lies 1.1 Å off the site, and one Se atom has moved 0.9 Å towards the defect's site.", "At a charge of 0, DD-RSH-CAM leaves a force of 0.7 eV/Å, net of any in the perfect cell, on an atom, so that state might gain up to some tenths of an eV by relaxing.", "No starting structure put a second hole into the first one's distortion, so a state with two may lie lower than any here, which would deepen its level or add one.", "The charge 0 is stable by only 0.06 eV, which is within this method's error, so it may not be stable at all.", "The remaining notes are on the crystal's structure and ground state.", "Learned potentials relaxed some other structures of this formula and put them higher, and DFT didn't calculate them, so one may still be lower."]}, "run_times": {"this_property": ["Our DFT code, r²SCAN DFPT permittivity and Born charges with their ground state (8 atoms, 147 k-points, 8×8×8 k-mesh for the density and further k-points of its own for the field's response): 54 s on 16 vCPUs (AMD EPYC).", "Our DFT code, RPA@r²SCAN dielectric matrix at one q-point with its ground state (8 atoms, 4 k-points, 793 empty bands, 150 eV screening cutoff): 17 s on 16 vCPUs (AMD EPYC).", "Our DFT code, DD-RSH-CAM single point (8 atoms, 75 k-points): 33 s on 16 vCPUs (AMD EPYC).", "Our DFT code, r²SCAN single point (8 atoms, 75 k-points): 5 s on 4 vCPUs (Intel Xeon 6975P-C).", "Our DFT code, HSE06 single point (8 atoms, 75 k-points): 35 s on 16 vCPUs (AMD EPYC).", "Our DFT code, r²SCAN single point with band energies (8 atoms, 5×5×5 k-mesh, bands at 4 k-points): 9 s on 4 vCPUs (AMD EPYC).", "Our DFT code, r²SCAN DFPT Γ-point phonons, permittivity and Born charges with their ground state (8 atoms, 147 k-points, 8×8×8 k-mesh for the density and further k-points of its own for the field's response): 74 s on 16 vCPUs (AMD EPYC).", "pydefect, finite-size charge corrections, 14 runs: 2 to 3 s each on 4 vCPUs, summing to 29 s.", "Its runs, timed or not, include those on the perfect crystal, and the semilocal search for the defect's structures."]}}